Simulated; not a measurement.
{"formula": "C10H20N4O6", "space_group": "P2_1/c", "property": "electric field gradients and quadrupole couplings", "method": {"name": "r²SCAN+rVV10", "program": "dft", "known_error": "In our tests on 74 crystals, 83 quadrupole couplings of various elements lay typically 10% from the measured ones, and within 25% four times in five, though small ones can be far off."}, "notes": ["The gradients are for atoms at rest. Vzz is the tensor's principal value of largest size. A coupling is the size of eQVzz/h, for the isotope's tabulated quadrupole moment Q (Stone, IAEA, INDC(NDS)-0833, 2021). A site's number counts its element's sites in the structure's order.", "Our tests had no ²H, and no ¹⁴N in a molecule. Where water or a CH₃, NH₃ or NH₄ group turns, a measured coupling is an average, and can be far smaller.", "The remaining notes are on the crystal's structure and ground state.", "In a crystal of molecules, the gap in r²SCAN+rVV10 was typically 35 to 45% narrower than by G₀W₀ in our tests."], "caution": "The crystal's structure or ground state is in some doubt; see the notes after the results.", "structure": {"cell": {"a": 5.861, "b": 19.598, "c": 7.344, "beta": 129.79}, "sites": [["C", "4e", 0.0325, 0.0211, 0.0848], ["C", "4e", -0.0747, 0.643, 0.7277], ["C", "4e", 0.2696, 0.2295, 1.0767], ["C", "4e", 0.3334, 0.05, 0.2609], ["C", "4e", 0.6133, 0.165, 1.0551], ["H", "4e", -0.0521, 0.7241, 0.4721], ["H", "4e", 0.0643, 0.5661, 0.9591], ["H", "4e", 0.135, 0.536, 0.4027], ["H", "4e", 0.29, 0.2194, 0.5281], ["H", "4e", 0.4404, 0.2232, 0.2679], ["H", "4e", 0.3176, 0.069, 0.7565], ["H", "4e", 0.2642, 0.7128, 0.3684], ["H", "4e", 0.553, 0.1212, 0.5061], ["H", "4e", 0.2771, 0.6262, 0.3057], ["H", "4e", 0.6208, 0.1502, 0.9158], ["O", "4e", 0.3404, 0.1001, 0.3815], ["O", "4e", 0.1857, 0.6606, 0.816], ["O", "4e", 0.4489, 0.5282, 0.2117], ["N", "4e", 0.1194, 0.0913, 0.6783], ["N", "4e", 0.3104, 0.1771, 0.9601]], "relaxed_in": "r²SCAN+rVV10", "starting_structure": "a measured one from the Crystallography Open Database"}, "values": {"sites": {"C1": {"Vzz_1e21_V_per_m2": 3.34, "asymmetry": 0.52}, "C2": {"Vzz_1e21_V_per_m2": 2.31, "asymmetry": 0.05}, "C3": {"Vzz_1e21_V_per_m2": 3.31, "asymmetry": 0.15}, "C4": {"Vzz_1e21_V_per_m2": 3.61, "asymmetry": 0.68}, "C5": {"Vzz_1e21_V_per_m2": 3.24, "asymmetry": 0.09}, "H1": {"Vzz_1e21_V_per_m2": 2.81, "asymmetry": 0.06, "isotope": "2H", "quadrupole_coupling_size_MHz": 0.194, "highest_NQR_line_MHz": 0.149}, "H2": {"Vzz_1e21_V_per_m2": 3.23, "asymmetry": 0.2, "isotope": "2H", "quadrupole_coupling_size_MHz": 0.223, "highest_NQR_line_MHz": 0.179}, "H3": {"Vzz_1e21_V_per_m2": 2.84, "asymmetry": 0.04, "isotope": "2H", "quadrupole_coupling_size_MHz": 0.197, "highest_NQR_line_MHz": 0.149}, "H4": {"Vzz_1e21_V_per_m2": 2.69, "asymmetry": 0.08, "isotope": "2H", "quadrupole_coupling_size_MHz": 0.186, "highest_NQR_line_MHz": 0.143}, "H5": {"Vzz_1e21_V_per_m2": 2.72, "asymmetry": 0.08, "isotope": "2H", "quadrupole_coupling_size_MHz": 0.188, "highest_NQR_line_MHz": 0.145}, "H6": {"Vzz_1e21_V_per_m2": 3.66, "asymmetry": 0.17, "isotope": "2H", "quadrupole_coupling_size_MHz": 0.253, "highest_NQR_line_MHz": 0.2}, "H7": {"Vzz_1e21_V_per_m2": 2.67, "asymmetry": 0.08, "isotope": "2H", "quadrupole_coupling_size_MHz": 0.185, "highest_NQR_line_MHz": 0.142}, "H8": {"Vzz_1e21_V_per_m2": 1.43, "asymmetry": 0.22, "isotope": "2H", "quadrupole_coupling_size_MHz": 0.099, "highest_NQR_line_MHz": 0.079}, "H9": {"Vzz_1e21_V_per_m2": 2.7, "asymmetry": 0.06, "isotope": "2H", "quadrupole_coupling_size_MHz": 0.187, "highest_NQR_line_MHz": 0.143}, "H10": {"Vzz_1e21_V_per_m2": 2.69, "asymmetry": 0.06, "isotope": "2H", "quadrupole_coupling_size_MHz": 0.186, "highest_NQR_line_MHz": 0.142}, "O1": {"Vzz_1e21_V_per_m2": 11.7, "asymmetry": 0.11, "isotope": "17O", "quadrupole_coupling_size_MHz": 7.23, "highest_NQR_line_MHz": 2.16}, "O2": {"Vzz_1e21_V_per_m2": 12.7, "asymmetry": 0.68, "isotope": "17O", "quadrupole_coupling_size_MHz": 7.84, "highest_NQR_line_MHz": 2.19}, "O3": {"Vzz_1e21_V_per_m2": -13.5, "asymmetry": 0.3, "isotope": "17O", "quadrupole_coupling_size_MHz": 8.37, "highest_NQR_line_MHz": 2.47}, "N1": {"Vzz_1e21_V_per_m2": -8.22, "asymmetry": 0.29, "Vzz_axis": "at 86° to the line to its nearest atom, an H", "isotope": "14N", "quadrupole_coupling_size_MHz": 4.06, "highest_NQR_line_MHz": 3.35}, "N2": {"Vzz_1e21_V_per_m2": -10.1, "asymmetry": 0.03, "Vzz_axis": "at 89° to its shortest bond (to C)", "isotope": "14N", "quadrupole_coupling_size_MHz": 5.0, "highest_NQR_line_MHz": 3.79}}}, "ground_state": {"method": "r²SCAN+rVV10", "program": "dft", "energy_above_hull_meV_per_atom": 135, "magnetic_order": "none"}, "notes_on_the_results": {"notes": ["By Löwdin's projections, N1's p orbital along the axis of Vzz holds 1.69 electrons, and the two across it 1.29 each on average; N2's p orbital along the axis of Vzz holds 1.62 electrons, and the two across it 1.17 each on average. These counts move charge from anions to cations, so they compare only between sites with like neighbours, and to about 0.03 electron. In our tests such counts followed large changes of a gradient, but not always those of about 10%.", "The remaining notes are on the crystal's structure and ground state.", "The crystal's relaxation moved far from the starting structure.", "Its volume ends 8% smaller and its cell's c ends 9% shorter than in the measured structure from which it began. The calculation leaves out thermal and zero-point expansion."]}, "run_times": {"this_property": ["r²SCAN+rVV10 single point with electric field gradients (80 atoms, 60 k-points): 37 s on 16 vCPUs (Intel Xeon).", "r²SCAN+rVV10 single point (80 atoms, 60 k-points): 56 s on 16 vCPUs (Intel Xeon).", "Together these used 25 vCPU-minutes."]}}